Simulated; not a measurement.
{"formula": "CaV3O7", "space_group": "Pnma", "property": "refractive index and optical absorption", "method": {"name": "r²SCAN+U by independent particles, moved to HSE06's gap, without excitons, local fields, phonons or spin–orbit coupling", "program": "dft", "known_error": "We have no test on magnets, and in our tests on 54 other crystals with direct gaps over 1.2 eV, it missed the refractive index measured below the gap by 3% on average."}, "notes": ["In a magnet one shift for all transitions is crude, and those within an ion's own shell, which colour many such crystals, are missing.", "The onsets share the error of HSE06's gap. In our tests on seven magnetic oxides of Ti or V, HSE06's gap was 0.9 to 2.2 eV wider than the measured one.", "Coordinates of k are in the reciprocal axes of the conventional cell.", "The remaining notes are on the crystal's structure and ground state.", "r²SCAN+U can choose the wrong magnetic order, or give one to a crystal that really has none.", "A U can give moments to a compound with one d electron that really has none, as it does the metal SrVO₃, and VO₂, whose ions really pair."], "caution": "The crystal's structure or ground state is in some doubt; see the notes after the results.", "values": {"refractive_index_at_long_wavelengths": 1.94, "electronic_permittivity": 3.76, "refractive_index_at_589_nm": 1.98, "refractive_index_at_589_nm_by_polarisation": {"along a": 2.12, "along b": 1.93, "along c": 1.88}, "birefringence_at_long_wavelengths": 0.229, "birefringence_at_589_nm": 0.24, "abbe_number": 32, "onset_of_direct_absorption_at_1_per_μm_eV": 4.06, "onset_above_band_gap_eV": 0.16, "onset_of_direct_absorption_at_10_per_μm_eV": 4.48, "direct_absorption_at_589_nm_per_μm": 0, "efficiency_of_an_ideal_solar_cell_0.5_μm_thick_by_direct_absorption_percent": 0.0}, "structure": {"cell": {"a": 10.5, "b": 10.348, "c": 5.275}, "sites": [["Ca", "4c", 0.0819, 0.25, 0.1941], ["V", "4c", 0.2897, 0.25, 0.7034], ["V", "8d", 0.1863, 0.5213, 0.7123], ["O", "4c", 0.4439, 0.25, 0.6878], ["O", "8d", 0.0397, 0.5677, 0.7307], ["O", "8d", 0.2202, 0.1198, 0.4707], ["O", "8d", 0.2263, 0.1201, 0.9463]], "relaxed_in": "r²SCAN+U (U = 1 eV on V)", "starting_structure": "a measured one from the Crystallography Open Database"}, "ground_state": {"method": "r²SCAN+U", "program": "dft", "energy_above_hull_meV_per_atom": 0, "magnetic_order": "antiferromagnetic", "kind_of_order_is_decided_in_this_method": false}, "notes_on_the_results": {"notes": ["Every transition is moved up by 1.63 eV, which makes the least direct gap 3.96 eV, as in HSE06. The band gap in HSE06 is 3.89 eV, and without phonons nothing is absorbed between the two.", "The transition across r²SCAN+U's least direct gap, at a point near k = (0.5, 0.17, 0.5), is forbidden or nearly so: its Kane energy 2|p|²/m is under 0.01 eV. No transition at that point up to 3.0 eV higher has a mean Kane energy of 1 eV.", "Some polarisation reaches 1 per μm at 3.96 eV, and at 4.13 eV all of them do, a spread of 0.17 eV. By axis, it is first reached at 4.13 eV along a, 3.96 eV along b and 4.13 eV along c.", "Up to 11 eV, the mean ε₂, smoothed, has peaks of 0.67 at 4.5 eV, 0.59 at 5.3 eV and 7.0 at 8.1 eV.", "The remaining notes are on the crystal's structure and ground state.", "The magnetic order is undecided, since the lowest states are too close to rank with confidence."]}, "run_times": {"this_property": ["HSE06 single point with band energies (44 atoms, 12 k-points, bands at 2 k-points, spin-polarised): 8.1 min on 32 vCPUs (AMD EPYC).", "r²SCAN+U single point with independent-particle optics, 2 runs (44 atoms, 72 k-points, spin-polarised): 2.2 min (1 k-point for the optics, 141 empty bands) and 45 min (206 empty bands) on 16 vCPUs (AMD EPYC).", "Together these used 17 vCPU-hours."]}}